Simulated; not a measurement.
{"formula": "Fe", "space_group": "Im-3m", "property": "the elastic constants, and the bulk, shear and Young's moduli", "method": {"name": "small strains, starting from the crystal as relaxed in LAK", "program": "VASP 6.6.1", "run_in": "LAK", "as_run": ["VASP strained the relaxed crystal, in LAK."], "in_general": "The cell is strained slightly along each independent direction, its atoms are relaxed, and the elastic constants are read from the stresses, in the ground state's own method and magnetic order. The moduli are Hill's means for a dense polycrystal at 0 K. They say how a perfect crystal gives at first, and nothing of when it yields or breaks. Our DFT code, VASP or ABINIT gives the forces and stresses, and our own scripts fit the constants to them. Outside our DFT code they also relax the atoms, and they correct VASP's stress for its cutoff."}, "notes": ["VASP strained the relaxed crystal, in LAK."], "caution": "Some of these results are doubtful; see the notes after them.", "values": {"bulk_modulus_in_GPa": null, "shear_modulus_in_GPa": null, "Young's_modulus_in_GPa": null}, "structure": {"cell": {"a": 2.935}, "sites": [["Fe", "2a", 0, 0, 0]], "relaxed_in": "LAK", "starting_structure": "a measured one from the Crystallography Open Database"}, "notes_on_the_results": {"notes": ["Stiffness: no reliable result. A strained cell lies 3.7 meV per atom lower than it would if its stress were linear in the strain, so the stresses give no reliable elastic constants. That can happen where a strain lets an open shell's orbitals or spins settle into another state, or where the crystal is near an instability.", "A linear fit to the stresses all the same gives, in GPa, C₁₁ = 179, C₁₂ = 120, C₄₄ = 105 (atoms relaxed under strains of about 2%). Hill's mean of those gives a bulk modulus of 139 GPa and a shear modulus of 63.2 GPa. These numbers may be far off, and don't count as results."]}, "run_times": {"this_calculation": ["The learned potential PET-OMat, finite-difference Hessian to precondition DFT's relaxation, 3 runs (1 atom): 1 s each on 4 vCPUs (AMD EPYC), summing to 3 s.", "VASP, LAK relaxation in a fixed cell for the elastic constants (1 atom, 32×32×32 k-mesh, spin-polarised, 1 step): 7.6 min on 32 vCPUs (Intel Xeon).", "VASP, LAK relaxation in a fixed cell for the elastic constants, 2 runs (1 atom, 32×32×32 k-mesh, spin-polarised, 1 step): 91 s to 12 min each on 16 vCPUs (AMD EPYC).", "Together these used 7.6 vCPU-hours."]}}